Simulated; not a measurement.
{"formula": "Mg(OH)2", "space_group": "P-3m1", "property": "the electronic and static permittivities, Born charges and optical vibrations at Γ", "method": {"name": "the dielectric response, starting from the crystal as relaxed in PBE", "program": "our DFT code", "run_in": "PBE", "as_run": ["Our DFT code calculated the response to a field and the vibrations at Γ by perturbation theory in PBE, for the relaxed crystal."], "by_quantity": ["birefringence: PBE, of the electrons alone, at long wavelengths; in size", "refractive index: PBE, of the electrons alone, at long wavelengths"], "in_general": "Perturbation theory gives the electronic permittivity and, except in most magnets, the Born charges. Where it can't take the ground state's functional, another stands in. Harmonic vibrations give the ions' part. Against measurements, r²SCAN's electronic permittivity was typically 5% off (HSE06's 2%), at worst 31% high or 66% low, and the top frequency 3%. Across 120 crystals, r²SCAN's static permittivity was typically 4% off below 20, and 21% above. Our DFT code gives the electrons' response and force constants. A repeat uses VASP. Our own scripts take slopes where runs give only forces or Berry phases, impose symmetry and sum rules, find the modes, and apply Gonze and Lee's formulas."}, "notes": ["Our DFT code calculated the response to a field and the vibrations at Γ by perturbation theory in PBE, for the relaxed crystal."], "values": {"electronic_permittivity": 2.6, "static_permittivity": 6.9, "refractive_index": 1.612, "birefringence": 0.008, "lowest_optical_vibration_at_Γ_in_cm⁻¹": 264, "highest_vibration_at_Γ_without_the_longitudinal_shift_in_cm⁻¹": 3734, "highest_vibration_at_Γ_with_the_longitudinal_shift_in_cm⁻¹": 3747}, "structure": {"cell": {"a": 3.191, "c": 4.832}, "sites": [["Mg", "1a", 0, 0, 0], ["O", "2d", "1/3", "2/3", 0.2153], ["H", "2d", "1/3", "2/3", 0.4157]], "relaxed_in": "PBE", "starting_structure": "a measured one from the Crystallography Open Database"}, "notes_on_the_results": {"notes": ["Electronic permittivity ε∞, with the ions held: 2.61 in the plane of a and b and 2.58 along c, with a mean of 2.60. Well below the gap and above the vibrations, the mean gives a refractive index of 1.612, and the birefringence is 0.008, with the lower index for a field along c.", "Born charges in e, as means over directions: Mg +2.03, O −1.38, H +0.36.", "Static permittivity, with the ions free and the cell held: 8.39 in the plane of a and b and 4.02 along c, with a mean of 6.93. Of the 4.33 that the ions add to the mean, 2.16 comes from the vibration at 424 cm⁻¹ (kinetic energy 92% H), 1.69 from that at 345 cm⁻¹ (58% Mg and 37% O) and 0.47 from that at 469 cm⁻¹ (58% Mg and 40% O). The polar vibrations' mean frequency, weighted by what each adds and taken over inverse squares, is 391 cm⁻¹.", "Optical vibrations at Γ, without the longitudinal shift, in cm⁻¹: 264 (×2), 345* (×2), 424* (×2), 432, 469*, 763 (×2), 3694, 3734*. Those marked * are infrared-active. The lowest one's kinetic energy is 99% O, and the highest one's 94% H. With the field that a long polar wave brings, the highest frequency in any direction is 3747 cm⁻¹."]}, "run_times": {"this_calculation": ["Our DFT code, PBE DFPT Γ-point phonons, permittivity and Born charges with their ground state (5 atoms, 240 k-points, 288-point k-mesh for the field's response in a reduced basis): 44 s on 4 vCPUs (Intel Xeon)."]}}